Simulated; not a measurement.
{"formula": "Fe5Sb(PO4)6", "space_group": "P1", "property": "Bader charges", "method": {"name": "r²SCAN+U (U = 2.5 eV on Fe), with Bader's analysis of the density", "program": "our DFT code", "known_error": "In our tests on over 100 crystals, our DFT code's and VASP's mean charges of an element differed by 0.01 e in the median, and by about 0.3 e at most, in perchlorates, where our DFT code's match a calculation with all the electrons."}, "notes": ["Sites are numbered by element in the order of the structure's list, and are given only where an element's atoms differ by 0.05 e or more.", "A Bader charge is not an oxidation state: in a salt it's usually smaller, and in an alloy it also counts how the atoms share the space.", "Our own script averages the atoms' charges, and gives any maximum of the density on a bond between two like atoms of a non-metal or metalloid to those atoms.", "The values leave out spin–orbit coupling.", "The remaining notes are on the crystal's structure and ground state.", "In our tests on oxides, the gap in r²SCAN with a U missed measured ones by 0.5 eV on average, and was about as often too wide as too narrow.", "r²SCAN+U can choose the wrong magnetic order, or give one to a crystal that really has none.", "With a U, an order of the d orbitals can distort a crystal far more than it really does."], "caution": "The crystal's structure or ground state is in some doubt; see the notes after the results.", "values": {"mean_charges_e": {"Fe": 1.88, "Sb": 3.25, "P": 3.9, "O": -1.5}, "charges_of_unlike_sites_e": {"Fe1": 1.58, "Fe2": 2.07, "Fe3": 2.08, "Fe4": 1.58, "Fe5": 2.08, "O1": -1.48, "O2": -1.51, "O3": -1.46, "O4": -1.5, "O5": -1.51, "O6": -1.52, "O7": -1.52, "O8": -1.5, "O9": -1.51, "O10": -1.52, "O11": -1.51, "O12": -1.51, "O13": -1.5, "O14": -1.52, "O15": -1.51, "O16": -1.48, "O17": -1.51, "O18": -1.47, "O19": -1.52, "O20": -1.48, "O21": -1.51, "O22": -1.51, "O23": -1.47, "O24": -1.51}, "mean_basin_volumes_Å3": {"Fe": 8.9, "Sb": 8.7, "P": 2.8, "O": 15.3}}, "structure": {"cell": {"a": 8.472, "b": 8.536, "c": 8.541, "alpha": 60.42, "beta": 60.64, "gamma": 60.67}, "sites": [["Fe", "1a", 0, 0, 0], ["Fe", "1a", 0.1367, 0.1405, 0.1401], ["Fe", "1a", 0.3498, 0.3496, 0.3489], ["Fe", "1a", 0.4931, 0.4942, 0.4945], ["Fe", "1a", 0.6364, 0.6383, 0.6382], ["Sb", "1a", 0.8504, 0.8522, 0.8512], ["P", "1a", 0.0397, 0.4499, 0.7401], ["P", "1a", 0.2459, 0.9501, 0.5348], ["P", "1a", 0.4471, 0.7398, 0.0396], ["P", "1a", 0.5342, 0.2464, 0.95], ["P", "1a", 0.739, 0.0407, 0.4484], ["P", "1a", 0.9474, 0.5348, 0.2467], ["O", "1a", 0.0001, 0.6116, 0.8055], ["O", "1a", 0.0463, 0.2609, 0.9072], ["O", "1a", 0.0787, 0.9333, 0.7373], ["O", "1a", 0.1059, 0.5042, 0.3032], ["O", "1a", 0.1739, 0.9913, 0.3839], ["O", "1a", 0.2374, 0.437, 0.5855], ["O", "1a", 0.2551, 0.9046, 0.0493], ["O", "1a", 0.301, 0.1088, 0.5045], ["O", "1a", 0.3834, 0.1735, 0.9903], ["O", "1a", 0.4004, 0.7533, 0.5584], ["O", "1a", 0.436, 0.5828, 0.2342], ["O", "1a", 0.4969, 0.6745, 0.8821], ["O", "1a", 0.5038, 0.3001, 0.1089], ["O", "1a", 0.5547, 0.4031, 0.7547], ["O", "1a", 0.5831, 0.2362, 0.4343], ["O", "1a", 0.6072, 0.8083, 0.0023], ["O", "1a", 0.6737, 0.8828, 0.4964], ["O", "1a", 0.7382, 0.0797, 0.9329], ["O", "1a", 0.7492, 0.556, 0.4013], ["O", "1a", 0.8039, 0.0033, 0.6104], ["O", "1a", 0.8839, 0.4978, 0.6709], ["O", "1a", 0.905, 0.0515, 0.2585], ["O", "1a", 0.932, 0.7369, 0.0792], ["O", "1a", 0.9887, 0.3847, 0.1748]], "relaxed_in": "r²SCAN+U (U = 2.5 eV on Fe)", "starting_structure": "a calculated one from the Materials Project"}, "ground_state": {"method": "r²SCAN+U", "program": "our DFT code", "energy_above_hull_meV_per_atom": 23, "magnetic_order": "ferrimagnetic", "kind_of_order_is_decided_in_this_method": false}, "notes_on_the_results": {"notes": ["The remaining notes are on the crystal's structure and ground state.", "The crystal's structure is within 0.1 Å of space group R3.", "The crystal's relaxation began in space group R3 with 36 atoms in the primitive cell, and didn't keep that symmetry.", "The magnetic order is undecided, since the lowest states are too close to rank with confidence."]}, "run_times": {"this_property": ["Our DFT code, r²SCAN+U single point with Bader charges (36 atoms, 144 k-points, spin-polarised): 5.8 min on 16 vCPUs (AMD EPYC)."]}}